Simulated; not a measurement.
{"formula": "SrCaRhZn", "space_group": "R3m", "property": "Bader charges", "method": {"name": "r²SCAN+rVV10, with Bader's analysis of the density", "program": "our DFT code", "known_error": "In our tests on over 100 crystals, our DFT code's and VASP's mean charges of an element differed by 0.01 e in the median, and by about 0.3 e at most, in perchlorates, where our DFT code's match a calculation with all the electrons."}, "notes": ["A Bader charge is not an oxidation state: in a salt it's usually smaller, and in an alloy it also counts how the atoms share the space.", "Our own script averages the atoms' charges, and gives any maximum of the density on a bond between two like atoms of a non-metal or metalloid to those atoms.", "Electrons between the atoms, as in an electride, count as an atom's unless the density has a maximum there."], "values": {"mean_charges_e": {"Sr": 1.1, "Ca": 0.96, "Rh": -1.69, "Zn": -0.37}, "mean_basin_volumes_Å3": {"Sr": 29.9, "Ca": 29.4, "Rh": 36.8, "Zn": 22.5}}, "structure": {"cell": {"a": 4.274, "c": 22.479}, "sites": [["Sr", "3a", 0, 0, 0], ["Ca", "3a", 0, 0, 0.1713], ["Rh", "3a", 0, 0, 0.424], ["Zn", "3a", 0, 0, 0.7586]], "relaxed_in": "r²SCAN+rVV10", "starting_structure": "a calculated one from the Alexandria database"}, "ground_state": {"method": "r²SCAN+rVV10", "program": "our DFT code", "energy_above_hull_meV_per_atom": 30, "magnetic_order": "none"}, "run_times": {"this_property": ["Our DFT code, r²SCAN+rVV10 single point with Bader charges (4 atoms, 2,048 k-points): 35 s on 4 vCPUs (AMD EPYC)."]}}